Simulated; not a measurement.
{"formula": "LaMgPd2Ga2", "space_group": "P-3m1", "property": "electric field gradients and quadrupole couplings", "method": {"name": "r²SCAN", "program": "dft", "known_error": "In our tests on 74 crystals, 83 quadrupole couplings of various elements lay typically 10% from the measured ones, and within 25% four times in five, though small ones can be far off."}, "notes": ["The gradients are for atoms at rest. Vzz is the tensor's principal value of largest size. A coupling is the size of eQVzz/h, for the isotope's tabulated quadrupole moment Q (Stone, IAEA, INDC(NDS)-0833, 2021)."], "caution": "Some of these results are doubtful; see the notes after them.", "values": {"sites": {"La": {"Vzz_1e21_V_per_m2": 0.52, "asymmetry": 0.0, "isotope": "139La", "quadrupole_coupling_size_MHz": 2.58, "highest_NQR_line_MHz": 0.553}, "Mg": {"Vzz_1e21_V_per_m2": 1.81, "asymmetry": 0.0, "isotope": "25Mg", "quadrupole_coupling_size_MHz": 8.72, "highest_NQR_line_MHz": 2.62}, "Pd": {"Vzz_1e21_V_per_m2": null}, "Ga": {"Vzz_1e21_V_per_m2": 0.17, "asymmetry": 0.0, "Vzz_axis": "along c (towards a neighbouring Pd)", "isotope": "69Ga", "quadrupole_coupling_size_MHz": 0.702, "highest_NQR_line_MHz": 0.351}}}, "structure": {"cell": {"a": 4.372, "c": 7.158}, "sites": [["La", "1a", 0, 0, 0], ["Mg", "1b", 0, 0, 0.5], ["Pd", "2d", "1/3", "2/3", 0.3536], ["Ga", "2d", "1/3", "2/3", 0.7195]], "relaxed_in": "r²SCAN", "starting_structure": "a calculated one from the Alexandria database"}, "ground_state": {"method": "r²SCAN", "program": "dft", "energy_above_hull_meV_per_atom": 24, "magnetic_order": "none"}, "notes_on_the_results": {"notes": ["In 10²¹ V/m², Vzz comes out as +0.15 (asymmetry 0.00) at Pd. That isn't given as a value, since it changes much with the k-points.", "At Ga, a coarser mesh of k-points changes the gradient by 14%.", "By Löwdin's projections, Ga's p orbital along the axis of Vzz holds 0.85 electrons, and the two across it 0.86 each on average. These counts move charge from anions to cations, so they compare only between sites with like neighbours, and to about 0.03 electron. In our tests an imbalance of under 0.2 electron followed the gradient poorly.", "At La and Mg, a coarser mesh of k-points may change the gradient by up to a quarter, or by 0.04 × 10²¹ V/m² where it is small."]}, "run_times": {"this_property": ["r²SCAN single point with electric field gradients (6 atoms, 3,600 k-points): 17 s on 16 vCPUs (AMD EPYC).", "r²SCAN single point with electric field gradients (6 atoms, 1,944 k-points): 26 s on 4 vCPUs (AMD EPYC).", "r²SCAN single point (6 atoms, 847 k-points): 16 s on 4 vCPUs (AMD EPYC).", "Together these used 7.3 vCPU-minutes."]}}